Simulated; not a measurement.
{"formula": "Tl2O", "space_group": "R-3m", "property": "effective masses", "method": {"name": "r²SCAN+rVV10 without spin–orbit coupling or phonons, as the bare bands' conductivity masses, averaged over each edge's carriers at 300 K", "program": "The DFT code and BoltzTraP2 26.3.1", "known_error": "In our tests against HSE06 with spin–orbit coupling, r²SCAN's mean masses were 8% off for the electrons of 12 semiconductors and 13% off for the holes of nine, which were mostly too light."}, "notes": ["A carrier's mass is the harmonic mean over directions.", "The distance to the next band is the least at one k-point, among the states within 0.1 eV of the edge.", "Spin–orbit coupling on its heavy atoms can change the masses markedly.", "Coordinates of k are in the reciprocal axes of the conventional cell.", "The remaining notes are on the crystal's structure and ground state.", "With spin–orbit coupling a gap in r²SCAN+rVV10 is usually too narrow, so it needn't be nearer the real one than the gap without."], "caution": "The crystal's structure or ground state is in some doubt; see the notes after the results.", "structure": {"cell": {"a": 3.502, "c": 38.315}, "sites": [["Tl", "6c", 0, 0, 0.1225], ["Tl", "6c", 0, 0, 0.2897], ["O", "6c", 0, 0, 0.4165]], "relaxed_in": "r²SCAN+rVV10", "starting_structure": "a measured one from the Crystallography Open Database"}, "values": {"electron_mass_mₑ": 0.18, "electron_masses_by_direction_mₑ": {"in the ab plane": 0.15, "along c": 0.27}, "electron_density_of_states_mass_mₑ": 0.81, "effective_density_of_conduction_states_at_300_K_per_cm3": 1.8e+19, "conduction_bottom_at": "zone-boundary point k = (0.5, 0, 0.5)", "distance_to_the_next_conduction_band_eV": 0.18, "hole_mass_mₑ": 0.39, "hole_masses_by_direction_mₑ": {"in the ab plane": 0.49, "along c": 0.28}, "hole_density_of_states_mass_mₑ": 3.8, "effective_density_of_valence_states_at_300_K_per_cm3": 1.8e+20, "valence_top_at": "near k = (0.04, 0.42, 0.93)", "distance_to_the_next_valence_band_eV": 0.72}, "ground_state": {"method": "r²SCAN+rVV10", "program": "dft", "energy_above_hull_meV_per_atom": 0, "magnetic_order": "none"}, "notes_on_the_results": {"notes": ["The valence band comes within 0.02 eV of its top at a point near k = (0, 0.44, 1) too.", "The remaining notes are on the crystal's structure and ground state.", "At its size, the gap in r²SCAN+rVV10 is typically 20 to 40% too narrow, by our tests, and can be under half the real one."]}, "run_times": {"this_property": ["r²SCAN+rVV10 single point with band energies, 2 runs (6 atoms, 196 k-points): 5 s (bands at 2 k-points) and 6 s (bands at 49 k-points) on 4 vCPUs (AMD EPYC).", "r²SCAN+rVV10 single point with band energies, 5 runs (6 atoms, 196 k-points): from 6 s (bands at 264 k-points) to 8 s (bands at 320 k-points) on 16 vCPUs (AMD EPYC), summing to 34 s.", "BoltzTraP2, band interpolation and Boltzmann transport (6 atoms, 4 bands, 807 irreducible k-points): 33 s on 4 vCPUs (Intel Xeon).", "Together these used 12 vCPU-minutes."]}}